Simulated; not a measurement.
{"formula": "Bi2GeO5", "space_group": "Cm", "property": "elastic stiffness", "method": {"name": "r²SCAN, from the stresses under strains of about 1% with the atoms relaxed, at 0 K", "program": "dft", "known_error": "In our tests of r²SCAN on semiconductors and insulators without moments, the bulk modulus was typically 6% from the measured one (167 crystals), and the shear modulus 4%, mostly too high (57)."}, "notes": ["The constants are the independent ones, in Voigt's notation, with x along a and y in the plane of a and b.", "The first three moduli are a polycrystal's, as Hill's means of Reuss's and Voigt's bounds, and they give the sound speeds and the Debye temperature. The hydrostatic bulk modulus is a single crystal's, in the limit of zero pressure. The minimum conductivity is Cahill's estimate of what vibrations alone would carry in the same solid fully disordered, at high temperature, and isn't the crystal's.", "An elastically stable crystal can still have unstable vibrations.", "The values leave out spin–orbit coupling.", "The remaining notes are on the crystal's structure and ground state.", "With spin–orbit coupling a gap in r²SCAN is usually too narrow, so it needn't be nearer the real one than the gap without."], "caution": "Some of these results are doubtful; see the notes after them.", "values": {"bulk_modulus_GPa": 45.9, "shear_modulus_GPa": 19.8, "young_modulus_GPa": 52.0, "poisson_ratio": 0.31, "elastically_stable": true, "elastic_constants_GPa": {"C11": 91.7, "C12": 48.5, "C13": 39.0, "C22": 109, "C23": 36.0, "C33": 57.9, "C44": 8.7, "C55": 25.2, "C66": 42.3, "C15": -21.7, "C25": -2.2, "C35": -20.5, "C46": 1.5}, "density_g_per_cm3": 7.28, "hydrostatic_bulk_modulus_GPa": 35.6, "bulk_modulus_bounds_GPa": [35.6, 56.2], "shear_modulus_bounds_GPa": [15.4, 24.3], "universal_anisotropy_index": 3.5, "bulk_over_shear_modulus": 2.31, "young_moduli_along_x_y_z_GPa": [51.6, 67.2, 29.6], "linear_compressibilities_along_x_y_z_per_TPa": [8.16, -0.81, 20.7], "longitudinal_sound_speed_km_per_s": 3.15, "transverse_sound_speed_km_per_s": 1.65, "mean_sound_speed_km_per_s": 1.85, "debye_temperature_K": 217, "minimum_lattice_thermal_conductivity_W_per_m_K": 0.56}, "structure": {"cell": {"a": 7.539, "b": 8.147, "c": 5.646, "beta": 131.39}, "sites": [["Bi", "4b", 0, 0.229, 0], ["Ge", "2a", 0.0919, 0, 0.614], ["O", "2a", 0.4076, 0, 0.8607], ["O", "2a", 0.9104, 0, 0.7181], ["O", "2a", 0.9328, 0, 0.2095], ["O", "4b", 0.1249, 0.233, 0.7007]], "relaxed_in": "r²SCAN", "starting_structure": "a calculated one from the Alexandria database"}, "ground_state": {"method": "r²SCAN", "program": "dft", "energy_above_hull_meV_per_atom": 117, "magnetic_order": "none"}, "notes_on_the_results": {"notes": ["The crystal is so anisotropic that its polycrystal's moduli are only a rough guide.", "The remaining notes are on the crystal's structure and ground state.", "Another structure of this formula, one from the Materials Project in space group Cmc2_1, lies 109 meV per atom below the crystal.", "Without spin–orbit coupling, a wide gap in r²SCAN of an oxide of Bi is typically within about 10% of the measured edge of absorption."]}, "run_times": {"this_property": ["r²SCAN relaxation in a fixed cell for the elastic constants, 9 runs (8 atoms, 144 k-points): from 6 s (2 steps) to 20 s (6 steps) on 16 vCPUs (AMD EPYC), summing to 2.2 min."]}}